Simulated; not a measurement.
{"formula": "Rb2KInBr6", "space_group": "P2_1/c", "property": "electric field gradients and quadrupole couplings", "method": {"name": "r²SCAN+rVV10", "program": "dft", "known_error": "In our tests on 74 crystals, 83 quadrupole couplings of various elements lay typically 10% from the measured ones, and within 25% four times in five, though small ones can be far off."}, "notes": ["The gradients are for atoms at rest. Vzz is the tensor's principal value of largest size. A coupling is the size of eQVzz/h, for the isotope's tabulated quadrupole moment Q (Stone, IAEA, INDC(NDS)-0833, 2021). A site's number counts its element's sites in the structure's order.", "Spin–orbit coupling is left out, which can move the gradients at and beside In. In our tests it moved some heavy elements' by next to nothing, and Bi's in Bi₂Se₃ by over half.", "The remaining notes are on the crystal's structure and ground state.", "The gap of a halide in r²SCAN+rVV10 is typically 25 to 35% too narrow, by our tests."], "caution": "The crystal's structure or ground state is in some doubt; see the notes after the results.", "structure": {"cell": {"a": 7.614, "b": 8.257, "c": 13.519, "beta": 124.03}, "sites": [["Rb", "4e", 0.2218, 0.0841, 0.7539], ["K", "2a", 0, 0, 0], ["In", "2d", 0.5, 0, 0.5], ["Br", "4e", 0.1594, 0.1687, 0.4536], ["Br", "4e", 0.2864, 0.7179, 0.4511], ["Br", "4e", 0.3692, 0.0214, 0.271]], "relaxed_in": "r²SCAN+rVV10", "starting_structure": "a calculated one from the Alexandria database"}, "values": {"sites": {"Rb": {"Vzz_1e21_V_per_m2": -1.76, "asymmetry": 0.24, "isotope": "87Rb", "quadrupole_coupling_size_MHz": 5.67, "highest_NQR_line_MHz": 2.86}, "K": {"Vzz_1e21_V_per_m2": 0.47, "asymmetry": 0.45, "isotope": "39K", "quadrupole_coupling_size_MHz": 0.688, "highest_NQR_line_MHz": 0.356}, "In": {"Vzz_1e21_V_per_m2": 1.33, "asymmetry": 0.41, "isotope": "115In", "quadrupole_coupling_size_MHz": 24.8, "highest_NQR_line_MHz": 4.08}, "Br1": {"Vzz_1e21_V_per_m2": 24.6, "asymmetry": 0.05, "Vzz_axis": "towards a neighbouring In", "isotope": "79Br", "quadrupole_coupling_size_MHz": 184, "highest_NQR_line_MHz": 91.9}, "Br2": {"Vzz_1e21_V_per_m2": 24.5, "asymmetry": 0.14, "Vzz_axis": "towards a neighbouring In", "isotope": "79Br", "quadrupole_coupling_size_MHz": 183, "highest_NQR_line_MHz": 91.7}, "Br3": {"Vzz_1e21_V_per_m2": 25.3, "asymmetry": 0.11, "Vzz_axis": "towards a neighbouring In", "isotope": "79Br", "quadrupole_coupling_size_MHz": 189, "highest_NQR_line_MHz": 94.5}}}, "ground_state": {"method": "r²SCAN+rVV10", "program": "dft", "energy_above_hull_meV_per_atom": 11, "magnetic_order": "none"}, "notes_on_the_results": {"notes": ["By Löwdin's projections, Br1's p orbital along the axis of Vzz holds 1.69 electrons, and the two across it 1.94 each on average; Br2's p orbital along the axis of Vzz holds 1.69 electrons, and the two across it 1.94 each on average; Br3's p orbital along the axis of Vzz holds 1.69 electrons, and the two across it 1.94 each on average. These counts move charge from anions to cations, so they compare only between sites with like neighbours, and to about 0.03 electron. In our tests such counts followed large changes of a gradient, but not always those of about 10%.", "The remaining notes are on the crystal's structure and ground state.", "Learned potentials relaxed some other structures of this formula and put them higher, and DFT didn't calculate them, so one may still be lower."]}, "run_times": {"this_property": ["r²SCAN+rVV10 single point with electric field gradients (20 atoms, 60 k-points): 25 s on 16 vCPUs (Intel Xeon).", "r²SCAN+rVV10 single point (20 atoms, 60 k-points): 27 s on 16 vCPUs (Intel Xeon).", "Together these used 14 vCPU-minutes."]}}